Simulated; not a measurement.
{"formula": "CoMoO3(SeO3)·H2O", "space_group": "P-1", "property": "magnetic ground state among collinear orders", "method": {"name": "r²SCAN+U (U = 2.3 eV on Co and 2.7 eV on Mo)", "program": "dft", "known_error": "On oxides and halides with a U in our tests, it told rightly whether a magnet has a net moment or is an antiferromagnet in 158 of 184, missed measured ordered moments by 0.3 μB on average, and gave an order to 10 of 11 that really have none. Its competing phases and elements may have used one too. Put on one zero, their energies agreed within 0.13 meV per atom in nine of ten, but about one magnetic run in fifty ended in another state."}, "notes": ["The moments are spins alone, and a site's is that within a sphere whose radius is about 0.4 of its atom's shortest bond.", "A label such as Co1 counts that element's sites, in the structure's order.", "In our tests on oxides, the gap in r²SCAN with a U missed measured ones by 0.5 eV on average, and was about as often too wide as too narrow."], "caution": "Some of these results are doubtful; see the notes after them.", "structure": {"cell": {"a": 4.973, "b": 6.622, "c": 8.876, "alpha": 91.04, "beta": 97.75, "gamma": 110.07}, "sites": [["Co", "1a", 0, 0, 0], ["Co", "1h", 0.5, 0.5, 0.5], ["Mo", "2i", 0.2056, 0.9052, 0.6056], ["H", "2i", 0.3839, 0.3644, 0.1365], ["H", "2i", 0.4624, 0.7411, 0.9809], ["Se", "2i", 0.1405, 0.6885, 0.2415], ["O", "2i", 0.1459, 0.9583, 0.7864], ["O", "2i", 0.1636, 0.1897, 0.5103], ["O", "2i", 0.2153, 0.7839, 0.0735], ["O", "2i", 0.2687, 0.6619, 0.6048], ["O", "2i", 0.3341, 0.5261, 0.2776], ["O", "2i", 0.3677, 0.9145, 0.3712], ["O", "2i", 0.3571, 0.256, 0.0541]], "relaxed_in": "r²SCAN+U (U = 2.3 eV on Co and 2.7 eV on Mo)", "starting_structure": "a measured one from the Crystallography Open Database"}, "values": {"magnetic_order": "antiferromagnetic", "kind_of_order_is_decided_in_this_method": true, "net_moment_μB_per_formula_unit": 0.0, "site_moments_μB": {"Co1": [2.6, -2.6], "Co2": [2.62, -2.62]}, "list_of_orders": [{"order": "the ground state's order (spins opposed in none of the Co1–Co1 pairs at 4.97 Å, none of the Co1–Co2 pairs at 5.26 Å and all at 5.89 Å)", "energy_meV_per_magnetic_atom": -3.1}, {"order": "spins opposed in all of the Co1–Co1 pairs at 4.97 Å, all of the Co1–Co2 pairs at 5.26 Å and none at 5.89 Å", "energy_meV_per_magnetic_atom": -2.6}, {"order": "spins opposed in all of the Co1–Co1 pairs at 4.97 Å, none of the Co1–Co2 pairs at 5.26 Å and none at 5.89 Å", "energy_meV_per_magnetic_atom": -2.6}, {"order": "parallel spins", "energy_meV_per_magnetic_atom": 0}]}, "ground_state": {"method": "r²SCAN+U", "program": "dft", "energy_above_hull_meV_per_atom": 0}, "notes_on_the_results": {"notes": ["By their coarse meshes of k-points, the list's energies can be several meV off.", "Spins are parallel out to 5.26 Å, and opposed in all of the Co1–Co2 pairs at 5.89 Å and in all at 6.33 Å. The spins form alternating (0 1 −1) layers, 5.2 Å apart.", "This is the lowest state found from 13 collinear starts. The list's distances and energies, per Co, are from rougher runs with fewer k-points, on the structure relaxed from parallel spins. With the full k-points, and relaxed only where that promised a gain, this state lies 3.1 meV per Co below parallel spins. Relaxing this order promised next to no gain, so its structure is the one to which the parallel start relaxed. The list leaves out further states, from −2.3 up.", "The electrons with a U may settle in several states, and this is the lowest that a search found in this cell."]}}